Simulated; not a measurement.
{"formula": "Nb3Ir", "space_group": "Pm-3n", "property": "the elastic constants, and the bulk, shear and Young's moduli, in a hybrid", "method": {"name": "small strains in a hybrid, starting from the crystal as relaxed in r²SCAN0", "program": "dft", "run_in": "r²SCAN0", "in_general": "The crystal is strained slightly along each independent direction, in the hybrid that relaxed it and its own magnetic order. Each cell's atoms are relaxed on a coarse k-mesh, and r²SCAN's change of stress on a fine one corrects for that, except in a magnetic or correlated insulator, or where a strain nearly closes r²SCAN's gap. The moduli are Hill's means at 0 K. The DFT code relaxes the crystal and each strained cell's atoms, and gives the stresses. Our own scripts combine them and fit the constants.", "caveats": ["Those differ slightly, which adds to the error of any difference between the runs, and can by itself fail a check."]}, "caution": "Some of these results are doubtful; see the notes after them.", "structure": {"cell": {"a": 5.128}, "sites": [["Nb", "6c", 0.25, 0, 0.5], ["Ir", "2a", 0, 0, 0]], "relaxed_in": "r²SCAN0", "starting_structure": "a measured one from the Crystallography Open Database"}, "values": {"bulk_modulus_in_GPa": 252, "shear_modulus_in_GPa": 127, "Young's_modulus_in_GPa": 325}, "notes_on_the_results": {"notes": ["The DFT code strained the relaxed crystal in r²SCAN0. Its largest moment is 0.03 μB. Its stresses are corrected for a coarse k-mesh by runs of r²SCAN. r²SCAN has next to no gap there, so that correction is rough. With unscreened exchange a metal's shear constants may be further off.", "Elastic constants in GPa (atoms relaxed under strains of about 2%): C₁₁ = 485, C₁₂ = 135, C₄₄ = 102.", "A polycrystal, by Hill's mean: bulk modulus 252 GPa, shear modulus 127 GPa, Young's modulus 325 GPa, Poisson's ratio 0.28.", "With 125 k-points on the coarse mesh in place of 54, the bulk and shear moduli are 253 and 133 GPa, and single strains' stiffnesses move by up to 10%.", "Held at the hybrid's lattice and not its own, and with its atoms relaxed, r²SCAN gives a bulk modulus of 246 GPa and a shear modulus of 114 GPa."], "on_the_method": {"caveats": ["The DFT code strained the relaxed crystal in r²SCAN0. Its largest moment is 0.03 μB. Its stresses are corrected for a coarse k-mesh by runs of r²SCAN.", "r²SCAN has next to no gap there, so that correction is rough. With unscreened exchange a metal's shear constants may be further off.", "With 125 k-points on the coarse mesh in place of 54, the bulk and shear moduli are 253 and 133 GPa, and single strains' stiffnesses move by up to 10%."]}}, "run_times": {"this_calculation": ["r²SCAN relaxation in a fixed cell for the elastic constants, 3 runs (8 atoms, 13×13×13 k-mesh, spin-polarised): from 15 s (1 step) to 3.2 min (4 steps) on 16 vCPUs, summing to 5.4 min.", "r²SCAN0 relaxation in a fixed cell for the elastic constants, 3 runs (8 atoms, 54 k-points, spin-polarised): from 50 s (1 step) to 8.5 min (3 steps) on 16 vCPUs, summing to 15 min.", "r²SCAN single point for the elastic constants, 5 runs (8 atoms): from 4 s (54 k-points) to 5 s (5×5×5 k-mesh) on 4 vCPUs (Intel Xeon), summing to 22 s.", "r²SCAN single point for the elastic constants, 3 runs (8 atoms, 13×13×13 k-mesh): from 12 s to 13 s on 16 vCPUs (AMD EPYC), summing to 38 s.", "r²SCAN0 single point for the elastic constants, 2 runs (8 atoms, 5×5×5 k-mesh): 35 to 39 s each on 16 vCPUs (AMD EPYC).", "Together these used 5.8 vCPU-hours."]}}